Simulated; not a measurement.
{"formula": "CoSbS3", "space_group": "Pnma", "property": "Mössbauer parameters", "of": {"nucleus": "121Sb"}, "method": {"name": "r²SCAN", "program": "dft", "known_error": "In our tests its isomer shifts missed 16 measured ones by 0.5 mm/s on average, and its quadrupole couplings missed 83 measured ones of various elements, three of them Sb's, by 10% in the median."}, "notes": ["The parameters are for atoms at rest. Velocities are for the γ ray of 37.13 keV. The coupling is eQVzz, for the ground level's tabulated quadrupole moment Q of −543 mb (Stone, IAEA, INDC(NDS)-0833, 2021).", "The isomer shift is against InSb, from the density at the nucleus by a straight line that is fitted to the measured shifts of 16 sites. In our tests that line put InSb itself at +0.47 mm/s, and not at zero. How well it ranks similar crystals hasn't been tested.", "Spin–orbit coupling is left out, which can move the gradients at and beside Sb. In our tests it moved some heavy elements' by next to nothing, and Bi's in Bi₂Se₃ by over half."], "caution": "The crystal's structure or ground state is in some doubt; see the notes after the results.", "values": {"sites": {"Sb": {"isomer_shift_mm_per_s": -5.47, "quadrupole_coupling_mm_per_s": 10.16, "Vzz_1e21_V_per_m2": -23.2, "asymmetry": 0.19, "Vzz_axis": "at 54° to its shortest bond (to S)"}}}, "structure": {"cell": {"a": 8.502, "b": 3.537, "c": 12.551}, "sites": [["Co", "4c", 0.1565, 0.25, 0.0463], ["Sb", "4c", 0.0191, 0.25, 0.6653], ["S", "4c", 0.1831, 0.25, 0.4925], ["S", "4c", 0.2813, 0.25, 0.2067], ["S", "4c", 0.4991, 0.25, 0.5969]], "relaxed_in": "r²SCAN", "starting_structure": "a calculated one from the Alexandria database"}, "ground_state": {"method": "r²SCAN", "program": "dft", "energy_above_hull_meV_per_atom": 36, "magnetic_order": "none"}, "notes_on_the_results": {"notes": ["By Löwdin's projections, Sb's valence shell holds 1.84 s and 2.42 p electrons, of which the p orbital along the axis of Vzz holds 0.93 electrons, and the two across it 0.75 each on average. These counts move charge from anions to cations, so they compare only between sites with like neighbours, and to about 0.03 electron. In our tests an imbalance of under 0.2 electron followed the gradient poorly. In a few test crystals an s electron was worth about −19 mm/s of shift, and a p electron +1.", "The remaining notes are on the crystal's structure and ground state.", "In r²SCAN, a gap as narrow as this crystal's is often half the real one, or less."]}, "run_times": {"this_property": ["r²SCAN single point with electric field gradients (20 atoms, 165 k-points): 12 s on 16 vCPUs (AMD EPYC).", "r²SCAN single point (20 atoms, 165 k-points): 19 s on 16 vCPUs (AMD EPYC).", "Together these used 8.3 vCPU-minutes."]}}